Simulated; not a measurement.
{"formula": "BaCuTeF", "space_group": "P4/nmm", "property": "the gap and the moments in a hybrid functional", "method": {"name": "a hybrid functional, starting from the crystal as relaxed in r²SCAN", "program": "dft", "settings": {"hybrid": "B3LYP"}, "run_in": "B3LYP", "as_run": ["The DFT code calculated the crystal as relaxed in r²SCAN, with no atom moved, in B3LYP, which has 20% exact exchange at every range, with parameters fitted to molecules."], "in_general": "Bands and any moments are made self-consistent in the hybrid from the ground state's magnetic order, with atoms held and without spin–orbit coupling. The less a crystal screens, the more exact exchange it needs. In our tests against 125 nonmagnetic solids' measured gaps, HSE06 was mostly nearer where PBE0 gave under 5 eV, which averaged 0.5 too wide. PBE0 was nearer above. Beyond 6.5 eV both fell short. The DFT code gives the levels and the moments, and our own scripts find the band edges among them.", "caveats": ["Spin–orbit coupling, which is left out, may narrow this gap. In our tests on 257 tellurides, pooled over methods from PBE and r²SCAN to hybrids and G₀W₀, it took 0.2 eV off the gap in the median, and up to 0.6."]}, "notes": ["The DFT code calculated the crystal as relaxed in r²SCAN, with no atom moved, in B3LYP, which has 20% exact exchange at every range, with parameters fitted to molecules."], "values": {"band_gap_by_B3LYP_in_eV": 2.35}, "structure": {"origin_choice": 2, "cell": {"a": 4.422, "c": 9.415}, "sites": [["Ba", "2c", 0.25, 0.25, 0.3433], ["Cu", "2a", 0.75, 0.25, 0], ["Te", "2c", 0.25, 0.25, 0.8401], ["F", "2b", 0.75, 0.25, 0.5]], "relaxed_in": "r²SCAN", "starting_structure": "a calculated one from the Materials Project"}, "notes_on_the_results": {"notes": ["Band gap (B3LYP): 2.35 eV, direct, at Γ. Spin–orbit coupling, which is left out, may narrow this gap. In our tests on 257 tellurides, pooled over methods from PBE and r²SCAN to hybrids and G₀W₀, it took 0.2 eV off the gap in the median, and up to 0.6. r²SCAN's own gap is 1.23 eV, and direct."]}, "run_times": {"this_calculation": ["B3LYP single point (8 atoms, 72 k-points): 23 s on 16 vCPUs (AMD EPYC)."]}}